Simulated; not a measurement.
{"formula": "Cs3OsN3", "space_group": "P6_3/m", "property": "spin–orbit splittings at the band edges", "method": {"name": "r²SCAN with spin–orbit coupling", "program": "dft", "known_error": "In our tests on 11 semiconductors with no atom heavier than tellurium, r²SCAN's split-off energies were typically 5% under the measured ones (in Carrier and Wei, arXiv:cond-mat/0403409), while its gaps are usually too narrow, and its spin splittings have had only one test against measurement (Sakano et al., arXiv:1205.3005)."}, "notes": ["The bands, and so the gap, were made self-consistent with spin–orbit coupling, with no atom moved.", "The crystal has an inversion, which with time reversal keeps every level twofold, so no band's spins are split.", "The remaining notes are on the crystal's structure and ground state.", "The gap in r²SCAN+rVV10 is typically 20 to 30% too narrow, by our tests."], "structure": {"cell": {"a": 8.728, "c": 6.183}, "sites": [["Cs", "6h", 0.37, 0.1089, 0.25], ["Os", "2c", "1/3", "2/3", 0.25], ["N", "6h", 0.1461, 0.6924, 0.25]], "relaxed_in": "r²SCAN+rVV10", "starting_structure": "a calculated one, made by putting other elements into a structure from the Materials Project or the Crystallography Open Database and relaxing it with the learned potential PET-OMat"}, "values": {"r²SCAN_gap_without_the_coupling_eV": 2.57, "r²SCAN_gap_with_the_coupling_eV": 2.55, "valence_top_at": "Γ", "conduction_bottom_at": "Γ", "valence_spin_splitting_meV": 0, "valence_spin_splitting_coefficient_α_eV_Å": 0, "conduction_spin_splitting_meV": 0, "conduction_spin_splitting_coefficient_α_eV_Å": 0}, "ground_state": {"method": "r²SCAN+rVV10", "program": "dft", "energy_above_hull_meV_per_atom": 0, "magnetic_order": "none"}, "notes_on_the_results": {"notes": ["Without the coupling, neither edge is a threefold level that lies clear of the other bands, so no split-off energy is given."]}, "run_times": {"this_property": ["r²SCAN single point, 2 runs (14 atoms): 11 s (36 k-points) and 19 s (150 k-points) on 4 vCPUs (Intel Xeon).", "r²SCAN single point with band energies (14 atoms, 36 k-points, bands at 52 k-points): 14 s on 16 vCPUs (Intel Xeon).", "r²SCAN single point with band energies (14 atoms, 36 k-points, bands at 3 k-points): 13 s on 4 vCPUs (Intel Xeon).", "r²SCAN+SOC single point with band energies (14 atoms, 36 k-points, with a search for the band edges over many further k-points): 13 s on 16 vCPUs (Intel Xeon).", "Together these used 10 vCPU-minutes."]}}